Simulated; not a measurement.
{"formula": "Pd9Sn2Sb", "space_group": "P4/mmm", "property": "Mössbauer parameters", "of": {"nucleus": "121Sb"}, "method": {"name": "r²SCAN", "program": "dft", "known_error": "In our tests its isomer shifts missed 16 measured ones by 0.5 mm/s on average, and its quadrupole couplings missed 83 measured ones of various elements, three of them Sb's, by 10% in the median."}, "notes": ["The parameters are for atoms at rest. Velocities are for the γ ray of 37.13 keV. The coupling is eQVzz, for the ground level's tabulated quadrupole moment Q of −543 mb (Stone, IAEA, INDC(NDS)-0833, 2021).", "The isomer shift is against InSb, from the density at the nucleus by a straight line that is fitted to the measured shifts of 16 sites. In our tests that line put InSb itself at +0.47 mm/s, and not at zero. How well it ranks similar crystals hasn't been tested.", "Spin–orbit coupling is left out, which can move the gradients at and beside Sn and Sb. In our tests it moved some heavy elements' by next to nothing, and Bi's in Bi₂Se₃ by over half."], "values": {"sites": {"Sb": {"isomer_shift_mm_per_s": 0.53, "quadrupole_coupling_mm_per_s": -0.86, "Vzz_1e21_V_per_m2": 1.96, "asymmetry": 0, "Vzz_axis": "along c"}}}, "structure": {"cell": {"a": 4.009, "c": 12.008}, "sites": [["Pd", "1a", 0, 0, 0], ["Pd", "2e", 0, 0.5, 0.5], ["Pd", "2g", 0, 0, 0.3327], ["Pd", "4i", 0, 0.5, 0.1667], ["Sn", "2h", 0.5, 0.5, 0.3351], ["Sb", "1c", 0.5, 0.5, 0]], "relaxed_in": "r²SCAN", "starting_structure": "a calculated one from the Alexandria database"}, "ground_state": {"method": "r²SCAN", "program": "dft", "energy_above_hull_meV_per_atom": 17, "magnetic_order": "none"}, "notes_on_the_results": {"notes": ["By Löwdin's projections, Sb's valence shell holds 1.62 s and 3.11 p electrons, of which the p orbital along the axis of Vzz holds 1.02 electrons, and the two across it 1.05 each on average. These counts move charge from anions to cations, so they compare only between sites with like neighbours, and to about 0.03 electron. In our tests an imbalance of under 0.2 electron followed the gradient poorly. In a few test crystals an s electron was worth about −19 mm/s of shift, and a p electron +1."]}, "run_times": {"this_property": ["r²SCAN single point with electric field gradients (12 atoms, 968 k-points): 13 s on 16 vCPUs (AMD EPYC).", "r²SCAN single point with electric field gradients (12 atoms, 432 k-points): 25 s on 4 vCPUs (AMD EPYC).", "r²SCAN single point (12 atoms, 432 k-points): 33 s on 4 vCPUs (AMD EPYC).", "Together these used 7.3 vCPU-minutes."]}}